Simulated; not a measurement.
{"formula": "LaVI5O16", "space_group": "P2_1/c", "property": "the gap and the moments in a hybrid functional", "method": {"name": "a hybrid functional, starting from the crystal as relaxed in r²SCAN", "program": "dft", "settings": {"hybrid": "B3LYP"}, "run_in": "B3LYP", "as_run": ["The DFT code calculated the crystal as relaxed in r²SCAN, with no atom moved and in its magnetic order, in B3LYP, which has 20% exact exchange at every range, with parameters fitted to molecules."], "in_general": "Bands and any moments are made self-consistent in the hybrid from the ground state's magnetic order, with atoms held and without spin–orbit coupling. The less a crystal screens, the more exact exchange it needs. In our tests against 125 nonmagnetic solids' measured gaps, HSE06 was mostly nearer where PBE0 gave under 5 eV, which averaged 0.5 too wide. PBE0 was nearer above. Beyond 6.5 eV both fell short. The DFT code gives the levels and the moments, and our own scripts find the band edges among them."}, "notes": ["The DFT code calculated the crystal as relaxed in r²SCAN, with no atom moved and in its magnetic order, in B3LYP, which has 20% exact exchange at every range, with parameters fitted to molecules."], "values": {"band_gap_by_B3LYP_in_eV": 3.76}, "structure": {"cell": {"a": 7.521, "b": 18.117, "c": 12.679, "beta": 124.25}, "sites": [["La", "4e", 0.0128, 0.2343, 0.2591], ["V", "4e", 0.4965, 0.5009, 0.7688], ["I", "4e", 0.0238, 0.5052, 0.2424], ["I", "4e", 0.1272, 0.6296, 0.5519], ["I", "4e", 0.3176, 0.3254, 0.1004], ["I", "4e", 0.345, 0.6634, 0.0675], ["I", "4e", 0.4631, 0.1235, 0.065], ["O", "4e", 0.0004, 0.0945, 0.2038], ["O", "4e", 0.0511, 0.1763, 0.4525], ["O", "4e", 0.1004, 0.0511, 0.8786], ["O", "4e", 0.1752, 0.6598, 0.8957], ["O", "4e", 0.2044, 0.6977, 0.4786], ["O", "4e", 0.2142, 0.6819, 0.6938], ["O", "4e", 0.2544, 0.194, 0.978], ["O", "4e", 0.2685, 0.2204, 0.7082], ["O", "4e", 0.2876, 0.0774, 0.6296], ["O", "4e", 0.3082, 0.5227, 0.2967], ["O", "4e", 0.319, 0.5639, 0.0853], ["O", "4e", 0.3134, 0.5158, 0.7976], ["O", "4e", 0.3525, 0.0879, 0.1526], ["O", "4e", 0.347, 0.686, 0.3112], ["O", "4e", 0.3636, 0.5709, 0.6148], ["O", "4e", 0.3943, 0.1673, 0.41]], "relaxed_in": "r²SCAN", "starting_structure": "a measured one from the Crystallography Open Database"}, "notes_on_the_results": {"notes": ["Band gap (B3LYP): 3.76 eV, indirect, from the zone-boundary point k = (0.5, 0, −0.5) to the zone-boundary point k = (0.5, 0, 0). At their nearest, the two edges' k-points lie 0.30 Å⁻¹ apart. Both edges belong to the majority spin. The least direct gap within one spin is 3.78 eV, at the zone-boundary point k = (0.5, 0, 0). r²SCAN's own gap is 1.56 eV, and its least direct gap within one spin is 1.57 eV. Here k is in the reciprocal axes of the conventional cell.", "Moments in B3LYP: V 0.71 (0.70 before) μB, with a net moment of 1.00 μB per formula unit."]}, "run_times": {"this_calculation": ["B3LYP single point with band energies (92 atoms, 4 k-points, bands at 1 k-point, spin-polarised): 11 min on 32 vCPUs (Intel Xeon)."]}}